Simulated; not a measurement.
{"material": "amorphous InGaZnO₄", "defect": "Os in place of In", "method": "These results are calculated by density functional theory, in the hybrid HSE06 unless a key names another functional. The film is modelled by 6 periodic cells, with no surface, which were chosen from 8 for a low energy and a wide gap. First the learned potential PET-MAD-S 1.6 quenched them from the melt at about 60 K/ps, with springs to keep hot anions from pairing. r²SCAN then aged each by keeping whichever of over 100 local disturbances lowered it, and r²SCAN+rVV10 relaxed it to zero stress. Plain r²SCAN then relaxed its atoms once more. Each site is a random In atom of a cell. The film only relaxes about the defect, and isn't melted or annealed with it, so an impurity that was there during growth may be bonded otherwise. Our plane-wave PAW DFT code relaxed each charge at fixed volume and spin, first in r²SCAN (500 eV) from distorted starts and from the neighbouring charges' structures, and then in HSE06 (450 eV) from the best of those, at the k-point (¼, ¼, ¼), with Γ too for the band edges. Spin–orbit coupling and zero-point motion are left out. Charged cells have Kumagai and Oba's correction, and vertical levels that of Gake et al., both in our own code, with the film's dielectric constants from perturbation theory in r²SCAN, at Γ in one to three of its cells.", "known_error": "In our tests, mostly on vacancies, H and main-group guests in oxides and nitrides, a site's thermodynamic level in HSE06 moved by 0.05 eV in VASP at the same structures (root mean square), by 0.2 in a cell four times as large, and by 0.2 with 60% more starts, which moved a mean of six sites by 0.1. Most hardly moved, and a few by 1 eV or more. Those starts moved HSE06's vertical levels by 0.4 eV, and formation energies in both HSE06 and r²SCAN by 0.2, apart from two sites in Si₃N₄. Where we compared them, HSE06's gaps of such cells lay from about 1.5 eV under measured ones (SiO₂ and AlN) to about 1 over (Nb₂O₅), so whether a level near an edge is in a real film's gap isn't settled.", "check_against_measurements": "In HSE06, eleven vertical levels in amorphous oxides were 0.9 eV from measured absorption, photoemission and detrapping energies (root mean square), which misses our bar of 0.6, though an absorption also has the attraction that these leave out. The error in a change was 1.2 eV, against 2.1 for predicting none. HSE06's thermodynamic levels in two silicate glasses failed against redox potentials in melts: under 80% of pairs were in order, and changes were worse than predicting none. A melt compensates each charge and these cells don't, and the errors follow the defect's charge, by about 1 eV for each unit.", "definitions": "A level is the Fermi level at which two relaxed charges are equal in energy, whatever barrier lies between them. A vertical level keeps the atoms of its first charge, and has no attraction between electron and hole. Each method's edges are its own highest filled and lowest empty levels of the same cell with nothing added. They can be tail states, and they and the film's own traps can lie on the miscoordinated atoms that a fast quench leaves. U is the level at which a charge gains an electron less that at which it loses one. It is given only at sites where every carrier is on or beside the defect, and the spin on the Os changes in both steps with no bond between anions made or broken, so its mean needn't be the difference of the mean levels. A carrier counts as spread if under about half of it lies in a sphere of 15 atoms' volume. So small a cell can't hold a shallow, hydrogen-like state. A state with no unpaired electron is spin-restricted. Each method has its own state of each charge, which is the lowest that it found, except that one with a spread carrier has to be 0.7 eV lower to count, and one with a carrier trapped elsewhere 0.5 eV. Charges that weren't tried can be lower, as the film itself can trap further carriers. A bond is any contact within 0.45 Å of the covalent radii's sum that no third atom bridges at over 80°. Formation energies have the Fermi level at the method's own valence edge, and exchange atoms with hcp Os and tetragonal In. They leave out what the glass itself gained, where undoing the defect shows a gain. If the Os held all the change, its formal valence would be the charge plus 3. An atom's spin or share is that in its Voronoi cell.", "charges_tried": ["+3", "+2", "+1", "0", "−1"], "site": "4 of 6", "place_angstrom": [4.13, 5.8, 7.1], "bonds_of_the_In_that_was_there_in_r2scan": "O at 2.06, O at 2.07, O at 2.10, O at 2.12, O at 2.19 Å", "the_host_cells_atoms_by_number_of_bonds_in_r2scan": {"Ga": {"4": 9, "5": 5, "6": 1}, "In": {"5": 5, "6": 10}, "O": {"3": 24, "4": 36}, "Zn": {"4": 11, "5": 4}}, "structure_before_relaxing_made_from_the_r2scan_host": {"lattice_angstrom": [[10.903, -0.011, -0.027], [-0.012, 10.698, -0.102], [-0.027, -0.1, 10.955]], "positions_angstrom": {"Ga1": [5.69, 5.49, 4.15], "Ga2": [9.83, 1.01, 4.79], "Ga3": [9.52, 4.23, 11.1], "Ga4": [4.11, -0.54, 3.29], "Ga5": [3.78, 9.61, 0.17], "Ga6": [2.34, 6.7, 9.95], "Ga7": [9.78, 8.36, 5.24], "Ga8": [8.16, 7.44, -0.08], "Ga9": [10.02, 4.22, 5.88], "Ga10": [1.46, 1.82, 6.13], "Ga11": [1.55, 4.39, 7.52], "Ga12": [-0.01, 6.71, 0.47], "Ga13": [7.14, 2.9, 5.71], "Ga14": [5.01, 8.21, 5.47], "Ga15": [5.27, 1.11, 8.09], "In16": [8.59, 1.51, 8.51], "In17": [2.72, 9.09, 8.07], "In18": [6.26, 4.55, 12.26], "In19": [7.21, 10.22, 10.59], "In20": [3.75, 6.66, 1.92], "In21": [1.58, 0.93, 1.96], "In22": [7.14, 10.53, 5.3], "In23": [9.68, 1.56, 0.81], "In24": [7.26, 4.57, 8.95], "In25": [11.16, 9.44, 10.3], "In26": [0.88, 8.36, 2.6], "In27": [9.12, 5.59, 3.28], "In28": [4.2, 4.17, -1.23], "In29": [3.87, 2.98, 3.33], "O30": [9.85, 7.59, 10.16], "O31": [3.21, 2.49, 10.66], "O32": [10.76, 5.06, 7.33], "O33": [8.02, 0.63, 1.49], "O34": [9.54, 3.87, 1.92], "O35": [7.96, 1.67, 4.49], "O36": [6.08, 3.6, 10.45], "O37": [9.01, 0.54, 6.68], "O38": [3.69, 0.23, 8.37], "O39": [5.23, 7.38, 3.78], "O40": [9.3, 10.7, 9.89], "O41": [10.69, 9.85, 1.39], "O42": [1.63, 2.57, 7.81], "O43": [3.7, 7.79, 6.78], "O44": [4.45, 4.93, 2.85], "O45": [3.91, 9.66, 4.97], "O46": [2.21, 10.51, 0.02], "O47": [7.72, 8.63, 1.25], "O48": [5.56, 3.63, 4.93], "O49": [2.52, 4.99, 6.0], "O50": [9.61, 8.48, 7.1], "O51": [2.04, 9.99, 3.12], "O52": [8.32, 4.37, 5.25], "O53": [5.74, 2.71, 2.07], "O54": [2.07, 6.73, 3.03], "O55": [0.3, 5.04, -0.19], "O56": [-0.04, 4.95, 4.36], "O57": [3.71, 8.11, 9.82], "O58": [3.05, 5.4, 11.16], "O59": [10.59, 1.43, 3.07], "O60": [8.25, 6.23, 7.98], "O61": [0.65, 8.06, 4.85], "O62": [8.11, 5.48, 10.88], "O63": [6.79, 0.59, 8.94], "O64": [1.24, 7.59, 8.7], "O65": [5.65, 6.68, 0.85], "O66": [0.68, 2.01, 0.3], "O67": [3.73, 1.06, 2.41], "O68": [1.96, 3.17, 2.44], "O69": [5.79, 6.15, 5.9], "O70": [6.55, 8.85, 6.33], "O71": [7.79, 3.18, 7.49], "O72": [5.41, 5.67, 8.77], "O73": [10.7, 2.55, 5.58], "O74": [2.7, 5.26, 8.66], "O75": [1.02, 10.36, 8.58], "O76": [4.71, 2.93, 8.02], "O77": [8.9, 2.84, 10.13], "O78": [7.13, 5.43, 2.98], "O79": [0.73, 0.15, 5.84], "O80": [7.06, 8.27, 9.62], "O81": [9.15, 9.87, 4.26], "O82": [2.93, 2.13, 5.09], "O83": [6.08, 10.27, 3.39], "O84": [8.66, 7.05, 4.75], "O85": [10.09, 7.01, 2.05], "O86": [5.94, 1.32, 6.31], "O87": [4.17, 8.82, 1.79], "O88": [1.47, 7.77, 0.44], "O89": [5.23, 10.69, 0.02], "Zn90": [7.69, 8.19, 7.76], "Zn91": [10.29, 6.86, 8.16], "Zn92": [1.55, 6.1, 4.72], "Zn93": [0.2, 3.35, 3.21], "Zn94": [1.78, 3.77, 0.58], "Zn95": [10.51, 10.23, 7.29], "Zn96": [5.43, 7.18, 9.97], "Zn97": [4.33, 2.7, 6.2], "Zn98": [8.96, 9.74, 2.29], "Zn99": [1.98, 9.57, 5.04], "Zn100": [7.74, 6.07, 6.13], "Zn101": [6.83, 1.35, 2.84], "Zn102": [2.18, 1.23, 9.48], "Zn103": [4.72, 1.74, 0.7], "Zn104": [6.16, 8.3, 2.34], "Os105": [4.13, 5.8, 7.1]}}, "gap_in_hse06_ev": 2.78, "gap_in_r2scan_ev": 1.63, "levels": [{"charges": "+3/+2", "above_valence_edge_in_hse06_ev": 0.83, "below_conduction_edge_in_hse06_ev": 1.95, "above_valence_edge_in_r2scan_ev": 0.25}, {"charges": "+2/+1", "above_valence_edge_in_hse06_ev": 2.03, "below_conduction_edge_in_hse06_ev": 0.76, "above_valence_edge_in_r2scan_ev": 1.35}, {"charges": "+1/0", "above_valence_edge_in_hse06_ev": 3.52, "below_conduction_edge_in_hse06_ev": -0.73, "above_valence_edge_in_r2scan_ev": 2.55, "notes_on_hse06": ["Here it lies above the conduction edge, so charge 0 is at best metastable."]}, {"charges": "0/−1", "above_valence_edge_in_hse06_ev": 3.39, "below_conduction_edge_in_hse06_ev": -0.61, "above_valence_edge_in_r2scan_ev": 2.54, "notes_on_hse06": ["Here it lies above the conduction edge, so charge −1 is at best metastable."]}, {"charges": "+1/−1", "above_valence_edge_in_hse06_ev": 3.45, "below_conduction_edge_in_hse06_ev": -0.67, "above_valence_edge_in_r2scan_ev": 2.54, "notes_on_hse06": ["Here it lies above the conduction edge, so charge −1 is at best metastable."]}], "vertical_levels": [{"from_charge": "+3", "to_charge": "+2", "above_valence_edge_in_hse06_ev": 2.43, "below_conduction_edge_in_hse06_ev": 0.36}, {"from_charge": "+2", "to_charge": "+3", "above_valence_edge_in_hse06_ev": -0.35, "below_conduction_edge_in_hse06_ev": 3.14, "notes_on_hse06": ["Here it lies within the valence band."]}, {"from_charge": "+2", "to_charge": "+1", "above_valence_edge_in_hse06_ev": 2.88, "below_conduction_edge_in_hse06_ev": -0.09, "notes_on_hse06": ["Here it lies within the conduction band."]}, {"from_charge": "+1", "to_charge": "+2", "above_valence_edge_in_hse06_ev": 1.19, "below_conduction_edge_in_hse06_ev": 1.6}, {"from_charge": "0", "to_charge": "+1", "above_valence_edge_in_hse06_ev": 1.56, "below_conduction_edge_in_hse06_ev": 1.23}, {"from_charge": "−1", "to_charge": "0", "above_valence_edge_in_hse06_ev": 2.61, "below_conduction_edge_in_hse06_ev": 0.18}], "u_by_charge_in_hse06_ev": {"+2": 1.19, "+1": 1.49, "0": -0.13}, "states_in_hse06": [{"charge": "+3", "unpaired_electrons": 0, "carriers": "on or beside the defect", "lowest_of_the_charges_tried_at_fermi_levels": "below 0.83 eV", "formation_energy_in_r2scan_ev": -0.35, "correction_included_in_hse06_ev": 1.11, "bonds_of_the_added_Os": "O at 1.73, O at 1.79, O at 1.94, O at 1.95, O at 1.99, O at 2.13 Å", "other_minima": [{"uncorrected_energy_over_this_in_hse06_ev": 0.07, "unpaired_electrons": 2}, {"uncorrected_energy_over_this_in_hse06_ev": 0.57, "unpaired_electrons": 4, "carriers": "some trapped elsewhere in the film"}], "unpaired_electrons_tried_in_either_method": [0, 2, 4], "starts": {"HSE06": 3, "r²SCAN": 17}, "largest_force_ev_per_angstrom": 0.016, "relaxed_positions_of_atoms_that_moved_over_0.15_angstrom": {"Ga3": [9.59, 4.05, 11.11], "Ga10": [1.45, 1.98, 6.34], "Ga11": [0.95, 4.32, 8.55], "Ga12": [-0.04, 6.61, 0.36], "Ga15": [5.53, -0.04, 7.65], "In21": [1.67, 1.0, 2.06], "In22": [7.24, 10.51, 5.15], "In23": [9.82, 1.29, 0.95], "In24": [7.51, 4.49, 8.93], "In28": [4.09, 4.12, -1.35], "O32": [10.64, 5.12, 7.45], "O34": [9.71, 3.93, 1.93], "O36": [6.0, 3.93, 10.21], "O38": [3.8, 0.0, 8.05], "O39": [5.36, 7.34, 3.86], "O42": [1.37, 2.59, 8.13], "O43": [3.75, 7.64, 6.84], "O49": [2.78, 5.41, 5.94], "O53": [5.78, 2.75, 1.91], "O55": [0.31, 4.96, -0.54], "O60": [8.05, 6.26, 7.95], "O63": [6.9, 0.18, 8.81], "O67": [3.81, 1.08, 2.54], "O69": [5.56, 6.09, 5.98], "O70": [6.33, 9.09, 6.52], "O71": [7.66, 3.06, 7.44], "O72": [4.97, 6.09, 8.58], "O74": [2.55, 5.29, 8.59], "O76": [4.46, 3.85, 7.56], "O77": [8.86, 2.99, 9.86], "O79": [0.76, 0.28, 5.91], "O82": [2.91, 2.33, 5.32], "O86": [5.97, 1.16, 6.29], "Zn92": [1.45, 6.28, 4.66], "Zn94": [1.95, 3.79, 0.71], "Zn97": [4.53, 2.44, 6.29], "Zn99": [1.92, 9.7, 5.0], "Zn102": [1.83, 1.28, 9.73], "Os105": [4.02, 5.69, 7.11]}}, {"charge": "+2", "unpaired_electrons": 3, "carriers": "on or beside the defect", "lowest_of_the_charges_tried_at_fermi_levels": "above 0.83 eV and below 2.03 eV", "formation_energy_in_r2scan_ev": -0.09, "correction_included_in_hse06_ev": 0.63, "bonds_of_the_added_Os": "O at 1.91, O at 1.92, O at 1.92, O at 1.97, O at 1.99, O at 2.03 Å", "atoms_with_most_spin": [{"atom": "Os105", "spin": 2.02}, {"atom": "O69", "spin": 0.18, "from_the_added_atom_angstrom": 1.9, "bonds": "Os at 1.91, Ga at 1.93, Zn at 2.03 Å"}, {"atom": "O76", "spin": 0.17, "from_the_added_atom_angstrom": 1.9, "bonds": "Zn at 1.91, Os at 1.92, In at 2.15 Å"}, {"atom": "O72", "spin": 0.15, "from_the_added_atom_angstrom": 1.9, "bonds": "Os at 1.92, Zn at 1.93, In at 2.22 Å"}], "other_minima": [{"uncorrected_energy_over_this_in_hse06_ev": 0.39, "unpaired_electrons": 3}], "unpaired_electrons_tried_in_either_method": [1, 3], "starts": {"HSE06": 2, "r²SCAN": 11}, "largest_force_ev_per_angstrom": 0.022, "relaxed_positions_of_atoms_that_moved_over_0.15_angstrom": {"Ga15": [5.54, 0.01, 7.69], "In22": [7.24, 10.53, 5.18], "O36": [6.02, 3.74, 10.3], "O38": [3.8, -0.04, 8.05], "O39": [5.4, 7.34, 3.95], "O43": [3.83, 7.58, 6.87], "O48": [5.65, 3.5, 4.83], "O49": [2.67, 5.2, 6.03], "O63": [6.85, 0.3, 8.89], "O69": [5.73, 5.93, 6.0], "O70": [6.34, 9.12, 6.56], "O72": [5.43, 5.93, 8.64], "O74": [2.8, 5.42, 8.57], "O76": [4.54, 3.83, 7.58], "Zn97": [4.5, 2.47, 6.23], "Zn102": [1.89, 1.26, 9.65], "Os105": [4.23, 5.68, 7.17]}}, {"charge": "+1", "unpaired_electrons": 2, "carriers": "on or beside the defect", "lowest_of_the_charges_tried_at_fermi_levels": "above 2.03 eV", "formation_energy_in_r2scan_ev": 1.26, "correction_included_in_hse06_ev": 0.17, "bonds_of_the_added_Os": "O at 1.94, O at 2.00, O at 2.00, O at 2.00, O at 2.02, O at 2.05 Å", "atoms_with_most_spin": [{"atom": "Os105", "spin": 1.46}, {"atom": "O72", "spin": 0.13, "from_the_added_atom_angstrom": 1.9, "bonds": "Zn at 1.90, Os at 1.94, In at 2.16 Å"}, {"atom": "O49", "spin": 0.12, "from_the_added_atom_angstrom": 2.0, "bonds": "Ga at 1.91, Zn at 1.95, Os at 2.00 Å"}], "unpaired_electrons_tried_in_either_method": [0, 2, 4], "starts": {"HSE06": 1, "r²SCAN": 13}, "largest_force_ev_per_angstrom": 0.019, "relaxed_positions_of_atoms_that_moved_over_0.15_angstrom": {"Ga15": [5.54, 0.01, 7.65], "In22": [7.23, 10.53, 5.15], "In23": [9.73, 1.42, 0.73], "In24": [7.16, 4.68, 8.85], "O36": [6.01, 3.74, 10.33], "O38": [3.81, -0.03, 8.07], "O43": [3.73, 7.64, 6.81], "O49": [2.58, 5.2, 6.07], "O63": [6.86, 0.29, 8.84], "O70": [6.34, 9.12, 6.53], "O72": [5.42, 5.95, 8.64], "O76": [4.55, 3.81, 7.64], "Zn97": [4.49, 2.54, 6.28], "Zn102": [1.9, 1.27, 9.64]}}, {"charge": "0", "unpaired_electrons": 1, "carriers": "on or beside the defect", "formation_energy_in_r2scan_ev": 3.81, "bonds_of_the_added_Os": "O at 1.86, O at 2.00, O at 2.02, O at 2.08, O at 2.10, Zn at 2.67 Å", "atoms_with_most_spin": [{"atom": "Os105", "spin": 0.79}, {"atom": "O72", "spin": 0.11, "from_the_added_atom_angstrom": 1.9, "bonds": "Os at 1.86, Zn at 1.99, In at 2.30, In at 2.48 Å"}], "other_minima": [{"uncorrected_energy_over_this_in_hse06_ev": 0.12, "unpaired_electrons": 3}], "unpaired_electrons_tried_in_either_method": [1, 3, 5], "starts": {"HSE06": 2, "r²SCAN": 16}, "largest_force_ev_per_angstrom": 0.012, "relaxed_positions_of_atoms_that_moved_over_0.15_angstrom": {"Ga3": [10.1, 3.57, 11.18], "Ga8": [8.0, 7.45, -0.16], "Ga12": [-0.29, 6.61, 0.5], "Ga15": [5.27, 0.95, 7.88], "In17": [2.69, 8.9, 8.01], "In18": [6.54, 4.58, 12.18], "In21": [1.67, 1.05, 1.94], "In23": [9.69, 0.96, 1.13], "In24": [7.61, 4.52, 9.07], "O33": [7.72, 0.95, 1.2], "O34": [9.63, 3.98, 1.98], "O38": [3.71, 0.0, 8.24], "O41": [10.56, 9.75, 1.36], "O43": [3.52, 7.58, 6.56], "O44": [4.26, 4.97, 3.15], "O49": [2.54, 5.24, 6.15], "O53": [5.7, 2.85, 2.07], "O55": [0.44, 5.04, -0.07], "O63": [6.79, 0.46, 8.8], "O66": [0.32, 2.15, 0.46], "O69": [5.66, 6.26, 5.96], "O76": [4.55, 2.64, 8.12], "O77": [9.04, 3.1, 9.8], "O80": [6.9, 8.26, 9.57], "O82": [3.02, 2.35, 5.24], "O85": [10.0, 7.14, 2.14], "O88": [1.26, 7.7, 0.43], "O89": [5.11, 10.74, -0.07], "Zn94": [2.05, 3.98, 0.75], "Zn97": [4.27, 3.33, 6.37], "Zn98": [9.06, 9.0, 2.44], "Zn102": [2.39, 1.2, 9.25], "Os105": [4.19, 5.84, 7.28]}}, {"charge": "−1", "unpaired_electrons": 0, "carriers": "on or beside the defect", "formation_energy_in_r2scan_ev": 6.35, "correction_included_in_hse06_ev": 0.12, "bonds_of_the_added_Os": "O at 1.94, O at 2.02, O at 2.10, O at 2.12, O at 2.14, Zn at 2.59 Å", "other_minima": [{"uncorrected_energy_over_this_in_hse06_ev": 0.2, "unpaired_electrons": 2, "carriers": "some trapped elsewhere in the film"}, {"uncorrected_energy_over_this_in_hse06_ev": 0.44, "unpaired_electrons": 4, "carriers": "some away from the defect"}], "unpaired_electrons_tried_in_either_method": [0, 2, 4], "starts": {"HSE06": 3, "r²SCAN": 17}, "largest_force_ev_per_angstrom": 0.013, "relaxed_positions_of_atoms_that_moved_over_0.15_angstrom": {"Ga3": [10.06, 3.58, 11.17], "Ga8": [7.97, 7.42, -0.17], "Ga12": [-0.3, 6.62, 0.5], "Ga15": [5.28, 0.93, 7.85], "In17": [2.69, 8.88, 8.0], "In18": [6.49, 4.58, 12.18], "In21": [1.68, 1.07, 1.93], "In23": [9.7, 0.95, 1.1], "In24": [7.53, 4.52, 9.06], "In28": [4.27, 4.05, -1.31], "O33": [7.73, 0.93, 1.18], "O38": [3.73, -0.03, 8.24], "O41": [10.55, 9.74, 1.34], "O43": [3.49, 7.6, 6.52], "O44": [4.28, 4.97, 3.12], "O49": [2.5, 5.21, 6.14], "O55": [0.42, 5.04, -0.06], "O63": [6.8, 0.45, 8.77], "O66": [0.31, 2.17, 0.45], "O69": [5.7, 6.27, 5.95], "O71": [7.64, 3.11, 7.5], "O72": [5.5, 5.53, 8.69], "O73": [10.78, 2.61, 5.43], "O76": [4.5, 2.59, 8.1], "O77": [9.0, 3.11, 9.79], "O80": [6.88, 8.26, 9.56], "O82": [3.04, 2.36, 5.25], "O85": [9.99, 7.13, 2.14], "O86": [6.02, 1.23, 6.18], "O88": [1.26, 7.7, 0.44], "O89": [5.12, 10.76, -0.08], "Zn94": [2.05, 3.98, 0.73], "Zn96": [5.28, 7.08, 9.91], "Zn97": [4.23, 3.45, 6.39], "Zn98": [9.06, 9.0, 2.43], "Zn102": [2.43, 1.23, 9.18], "Os105": [4.16, 5.87, 7.32]}}]}